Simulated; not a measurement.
{"formula": "Mn2N", "space_group": "P4_2/mnm", "property": "relaxed structure and formation energy", "method": {"name": "r²SCAN", "program": "dft", "known_error": "On magnetic metals in our tests, it missed measured formation enthalpies by 0.08 eV per atom and volumes by 2% on average. Its competing phases and elements may have used any of our builds. Put on one zero, their energies agreed within 0.13 meV per atom in nine of ten, but about one magnetic run in fifty ended in another state."}, "notes": ["A learned potential took the relaxation's first steps, and DFT finished it. No distortion of lower symmetry was looked for, except any that an order of spins or orbitals brings, so the crystal may be unstable against one.", "The hull is built from a list of measured and predicted phases of these elements, in the same method. Most of those were relaxed by a learned potential and then loosely by DFT, which in a few left the potential's cell as it was.", "In our tests the cohesive energies of 22 transition metals missed by 0.4 eV per atom on average, and a compound carries its elements' errors in proportion.", "The states at the Fermi level are averaged over about 0.1 eV.", "The formation energy is relative to antiferromagnetic δ-Mn (lower in r²SCAN than its usual form) and N₂ molecules.", "r²SCAN can give a metal moments that are too large, or that the real one lacks, and can choose the wrong order.", "r²SCAN's large moments on Mn made several metals' volumes over 5% too large in our tests."], "structure": {"cell": {"a": 4.81, "c": 2.951}, "sites": [["Mn", "4f", 0.2972, 0.2972, 0], ["N", "2a", 0, 0, 0]], "relaxed_in": "r²SCAN", "before_relaxation": {"source": "a calculated one from the Alexandria database", "space_group": "Pnnm", "cell": {"a": 4.375, "b": 4.825, "c": 2.792}, "sites": [["Mn", "4g", 0.2515, 0.3348, 0], ["N", "2a", 0, 0, 0]]}}, "values": {"formation_energy_eV_per_atom": -0.489, "energy_above_hull_meV_per_atom": 5, "cohesive_energy_eV_per_atom": 4.24, "band_gap_eV": 0.0, "states_at_fermi_level_per_eV_per_atom": 0.29, "unenhanced_sommerfeld_coefficient_mJ_per_K2_per_mol_of_atoms": 0.68, "density_g_per_cm3": 6.03, "volume_Å3_per_atom": 11.38, "magnetic_order": "antiferromagnetic", "kind_of_order_is_decided_in_this_method": true, "net_moment_μB_per_formula_unit": 0.0, "dimensions_of_bonding": 3, "is_polar": false, "nearest_neighbours_Å": {"Mn–N": 2.02}, "neighbours": {"Mn": "3 N at 2.02 Å and 11 Mn (1 at 2.76, 8 at 2.86 and 2 at 2.95 Å)", "N": "6 Mn at 2.02 Å [NMn₆ octahedron, angles 86 to 94°]"}, "lowest_mixture_of_other_formulas": [{"formula": "Mn3N2", "space_group": "I4/mmm", "share_of_atoms": 0.667, "formation_energy_eV_per_atom": -0.585, "structure_is_from": "the Materials Project"}, {"formula": "Mn4N", "space_group": "Pm-3m", "share_of_atoms": 0.333, "formation_energy_eV_per_atom": -0.31, "structure_is_from": "the Materials Project"}], "energy_above_that_mixture_meV_per_atom": 5}, "measured": ["Measured on Mn2N (phase not stated): density 6.572 g/cm³ (X-ray density).", "Measured on Mn2N (phase not stated): density 6.51 g/cm³ (X-ray)."], "notes_on_the_results": {"notes": ["The crystal's relaxation began in space group Pnnm with 6 atoms in the primitive cell, and ended within 0.03 Å of the higher symmetry of space group P4_2/mnm.", "Through its 3 N, Mn shares an edge with 1 Mn, and corners with 13 Mn (Mn–N–Mn 90 to 180°).", "Another structure of this formula, one from the Materials Project in space group Pbcn, lies 33 meV per atom above the crystal.", "It has no gap, as the valence and conduction bands overlap, by at least 0.42 eV."]}, "run_times": {"relaxation_and_ground_state": ["The learned potential PET-OMat, first guess at the structure, which DFT may not use (6 atoms): 12 s on 4 vCPUs (AMD EPYC).", "r²SCAN single point, 29 runs: from 7 s (6 atoms, 672 k-points, light settings) to 23 s (6 atoms, 672 k-points, spin-polarised, light settings) on 4 vCPUs (AMD EPYC), summing to 7.0 min.", "r²SCAN single point, 11 runs (spin-polarised): from 8 s (12 atoms, 360 k-points, light settings) to 11 s (6 atoms, 1,440 k-points) on 16 vCPUs (AMD EPYC), summing to 99 s.", "r²SCAN relaxation, 11 runs (spin-polarised): from 10 s (6 atoms, 672 k-points, 7 steps) to 26 s (12 atoms, 720 k-points, 4 steps) on 16 vCPUs (AMD EPYC), summing to 2.8 min.", "r²SCAN single point (6 atoms, 756 k-points, spin-polarised, light settings): 30 s on 4 vCPUs (AMD EPYC).", "r²SCAN single point with band energies, 5 runs (12 atoms, 720 k-points, spin-polarised): from 26 s (bands at 73 k-points) to 63 s (bands at 434 k-points) on 16 vCPUs (AMD EPYC), summing to 3.6 min.", "Together these used 2.7 vCPU-hours."]}}